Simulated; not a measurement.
{"material": "AlN with Mg on 12.5% of the cation sites and Zr on 12.5% of the cation sites, with the dopants in quasi-random arrangement 4, stress-free", "wanted": "its permittivity, stiffness and piezoelectric constants", "series": ["AlN with 6 Mg on cation sites and 6 Zr on cation sites, in a cell of 48 formula units, stress-free: the dopants' arrangement changes", "AlN with n Mg on cation sites and n Zr on cation sites, in a cell of 48 formula units, with the dopants in quasi-random arrangement 4, stress-free: the number n changes"], "method": "Plane-wave PAW DFT in our DFT code, at 0 K, in a neutral periodic cell of 48 formula units, Al36Mg6Zr6N48, with a smooth cutoff centred at 570 eV (510 in HSE06). Structures were searched with the learned potential PET-MAD, and relaxed on the forces of r²SCAN+rVV10. The cations are in one fixed quasi-random arrangement. The cell's a and c are relaxed, and it keeps its hexagonal shape. Values in r²SCAN, PBEsol, LDA and HSE06 are each relaxed again in that functional, on its own lattice. Gaps are between the last filled and the first empty level on four k-points that include Γ, after a search for lower electronic states. Optical permittivities and Born charges are by perturbation theory, on k-points that our DFT code refines. The ions' harmonic response, the stiffness and the Berry phases are by finite differences on the k-point (¼, ¼, ¼), and in HSE06 on those four points.", "definitions": "Permittivities are relative and at fixed strain, stiffnesses are at fixed field, and piezoelectric constants are the proper ones. All are those of one domain, with no part from moving walls, hopping defects or a change of phase. Axis 3 is c, from a cation to the anion that it bonds along c, and the tensors are averaged about it. d33f = e33/C33 and e31f = e31 − e33·C13/C33 are a clamped film's, kt² = e33²/(e33² + ε₀·ε33·C33), and the sound speed is the longitudinal one at open circuit. The effective polar frequency is that at which one vibration with all the Born charges' strength would give the ions' part of the permittivity. The shifts are means along axis 3, for a field or a strain along it, and linearity is tested only there. Coordinations are Hoppe's effective ones.", "known_errors": ["Mean errors of r²SCAN+rVV10 against measurements at room temperature, with marks that were set beforehand: undoped wurtzites' stiffness, 5% on 15 values (mark 10%); undoped wurtzites' piezoelectric constants, 17% on 6 values (mark 20%); undoped wurtzites' static permittivity, 8% on 5 values (mark 15%); AlScN's stiffness, 5% on 14 values (mark 10%) and 8% on 6 changes with doping (mark 50%); AlScN's piezoelectric constants e, 10% on 11 values (mark 20%) and 22% on 2 changes with doping (mark 50%); AlScN's piezoelectric constants d, 13% on 7 values (mark 30%); d33 in wurtzite alloys other than AlScN, 57% on 4 values (mark 30%), which misses; their gain in d33, 37% on 6 changes with doping (mark 50%); AlN alloys' coupling, 36% on 7 values (mark 30%) and 65% on 2 changes with doping (mark 50%), which misses; AlN alloys' sound speed, 6% on 5 values (mark 7%) and 20% on 3 changes with doping (mark 50%); AlN alloys' static permittivity, 19% on 8 values (mark 20%); wurtzites' optical permittivity, 12% on 11 values (mark 10%) and 37% on 5 changes with doping (mark 50%), which misses.", "For AlN and its alloys alone, the sizes were off by these amounts: static permittivity −35 to +15% (9 values); constants e −13 to +24% (14 values); constants d −22 to +28% (9 values); coupling −4 to +94% (7 values); stiffness −16 to +14% (19 values); optical permittivity −6 to −3% (3 values).", "Most alloys' measured values are films' or resonators', and laboratories differ by up to about half, so that error may not all be the method's. Strained films, GaN's piezoelectric constants and hosts other than AlN, GaN and ZnO weren't checked against measurements.", "Against denser k-meshes, in three alloys, the semilocal permittivities, stiffnesses and e33 moved by 0.2% at most, and the shears' e by under 2%.", "In 8 polar cells VASP, along our DFT code's patterns of shifts, differed on average by 12.6% in the ions' part of ε33, 1.2% in e33 and 0.3% in C33.", "In 12 nitride alloys, the standard deviation between two or three quasi-random arrangements was 0 to 8% in e33, 1 to 12% in d33f and 0 to 5% in ε33."], "phases": {"wurtzite": {"static_permittivity_33": {"r²SCAN+rVV10": 11.38, "r²SCAN": 11.37, "PBEsol": 12.13, "LDA": 11.92, "HSE06": 11.34}, "static_permittivity_11": {"r²SCAN+rVV10": 9.01, "r²SCAN": 9.03, "PBEsol": 9.58, "LDA": 9.38, "HSE06": 8.91}, "optical_permittivity_33": {"r²SCAN+rVV10": 4.94, "r²SCAN": 4.92, "PBEsol": 5.42, "LDA": 5.33, "HSE06": 4.77}, "optical_permittivity_11": {"r²SCAN+rVV10": 4.73, "r²SCAN": 4.71, "PBEsol": 5.16, "LDA": 5.08, "HSE06": 4.57}, "e33_C_per_m2": {"r²SCAN+rVV10": 2.1, "r²SCAN": 2.03, "PBEsol": 2.19, "LDA": 2.31, "HSE06": 2.13}, "e31_C_per_m2": {"r²SCAN+rVV10": -0.66, "r²SCAN": -0.63, "PBEsol": -0.68, "LDA": -0.72, "HSE06": -0.65}, "e15_C_per_m2": {"r²SCAN+rVV10": -0.34, "r²SCAN": -0.32, "PBEsol": -0.35, "LDA": -0.37, "HSE06": -0.33}, "d33_pm_per_V": {"r²SCAN+rVV10": 12.1, "r²SCAN": 11.4, "PBEsol": 14.5, "LDA": 15.0, "HSE06": 12.4}, "d31_pm_per_V": {"r²SCAN+rVV10": -4.5, "r²SCAN": -4.2, "PBEsol": -5.4, "LDA": -5.6, "HSE06": -4.6}, "d15_pm_per_V": {"r²SCAN+rVV10": -3.3, "r²SCAN": -3.1, "PBEsol": -3.8, "LDA": -3.9, "HSE06": -3.2}, "d33f_pm_per_V": {"r²SCAN+rVV10": 7.96, "r²SCAN": 7.63, "PBEsol": 9.14, "LDA": 9.33, "HSE06": 8.17}, "e31f_C_per_m2": {"r²SCAN+rVV10": -1.62, "r²SCAN": -1.53, "PBEsol": -1.77, "LDA": -1.9, "HSE06": -1.64}, "thickness_coupling_kt2_percent": {"r²SCAN+rVV10": 14.3, "r²SCAN": 13.3, "PBEsol": 15.7, "LDA": 17.0, "HSE06": 14.8}, "C33_GPa": {"r²SCAN+rVV10": 264, "r²SCAN": 266, "PBEsol": 240, "LDA": 248, "HSE06": 261}, "C11_GPa": {"r²SCAN+rVV10": 329, "r²SCAN": 328, "PBEsol": 307, "LDA": 321, "HSE06": 329}, "C12_GPa": {"r²SCAN+rVV10": 141, "r²SCAN": 138, "PBEsol": 137, "LDA": 146, "HSE06": 141}, "C13_GPa": {"r²SCAN+rVV10": 120, "r²SCAN": 118, "PBEsol": 119, "LDA": 126, "HSE06": 121}, "C44_GPa": {"r²SCAN+rVV10": 101, "r²SCAN": 102, "PBEsol": 93, "LDA": 97, "HSE06": 103}, "sound_speed_along_c_km_per_s": {"r²SCAN+rVV10": 9.23, "r²SCAN": 9.23, "PBEsol": 8.89, "LDA": 9.0, "HSE06": 9.2}, "gap_eV": {"r²SCAN+rVV10": 2.59, "r²SCAN": 2.61, "PBEsol": 2.21, "LDA": 2.18, "HSE06": 3.49}, "lattice_constants_A": {"r²SCAN+rVV10": [3.203, 5.035], "r²SCAN": [3.207, 5.045], "PBEsol": [3.211, 5.036], "LDA": [3.186, 4.991], "HSE06": [3.205, 5.029]}, "what_explains_them_in_r²SCAN+rVV10": {"c_over_a": 1.572, "mean_u": 0.3868, "least_and_most_buckling_of_a_column_A": [0.39, 0.65], "volume_per_cation_site_A3": 22.37, "density_g_per_cm3": 3.614, "by_element": {"Al": {"coordination": 4.0, "bond_A": 1.899, "bader_charge_e": 2.5, "born_charge_11_33_e": [2.59, 2.73], "shift_against_N_pm_per_MV_per_cm": 0.24, "shift_against_N_pm_per_percent_of_strain": 0.96}, "Mg": {"coordination": 4.0, "bond_A": 2.058, "bader_charge_e": 1.69, "born_charge_11_33_e": [1.87, 1.95], "shift_against_N_pm_per_MV_per_cm": 0.28, "shift_against_N_pm_per_percent_of_strain": 1.6}, "Zr": {"coordination": 3.9, "bond_A": 2.059, "bader_charge_e": 2.29, "born_charge_11_33_e": [3.82, 4.15], "shift_against_N_pm_per_MV_per_cm": 0.42, "shift_against_N_pm_per_percent_of_strain": 2.5}, "N": {"coordination": 3.8, "bond_A": 1.928, "bader_charge_e": -2.37, "born_charge_11_33_e": [-2.65, -2.81]}}, "largest_shear_stress_that_the_held_shape_leaves_GPa": 1.1, "effective_polar_frequency_11_33_per_cm": [617, 532], "ions'_part_of_the_permittivity_33": {"linear": 6.43, "between fields of ±1 MV/cm": 6.42}, "with_the_ions_clamped": {"e33_C_per_m2": -0.49, "C33_GPa": 405}, "ions'_part_of_e33_C_per_m2": {"linear": 2.6, "between strains of ±0.5%": 2.6}}}}, "changes": {"from": "AlN with Mg on 12.5% of the cation sites and Zr on 12.5% of the cation sites, stress-free", "the wurtzite phase's static permittivity along c": {"r²SCAN+rVV10": -1.37, "r²SCAN": -1.37, "PBEsol": -1.66, "LDA": -1.67, "HSE06": -1.47, "methods_agree_on_the_sign": "yes"}, "the wurtzite phase's e33, in C/m²": {"r²SCAN+rVV10": -0.34, "r²SCAN": -0.34, "PBEsol": -0.39, "LDA": -0.39, "HSE06": -0.34, "methods_agree_on_the_sign": "yes"}, "the wurtzite phase's d33 with its plane clamped, in pm/V": {"r²SCAN+rVV10": -1.87, "r²SCAN": -1.86, "PBEsol": -2.44, "LDA": -2.28, "HSE06": -1.98, "methods_agree_on_the_sign": "yes"}, "the wurtzite phase's thickness coupling kt², in %": {"r²SCAN+rVV10": -3.2, "r²SCAN": -3.3, "PBEsol": -4.0, "LDA": -3.7, "HSE06": -3.3, "methods_agree_on_the_sign": "yes"}, "the wurtzite phase's C33, in GPa": {"r²SCAN+rVV10": 16, "r²SCAN": 17, "PBEsol": 17, "LDA": 16, "HSE06": 17, "methods_agree_on_the_sign": "yes"}}, "r²SCAN+rVV10_structure_of_the_wurtzite_phase": {"cell_A": [[9.61, 0.0, 0.0], [0.0, 11.096, 0.0], [0.0, 0.0, 10.07]], "fractional_positions": {"Al": "0.0002 0.0026 0.9964; 0.1605 0.2516 0.0024; 0.0080 0.1684 0.2524; 0.1652 0.4185 0.2568; 0.0053 0.0003 0.5041; 0.0065 0.1682 0.7521; 0.1616 0.4156 0.7462; 0.9970 0.4977 0.9996; 0.1595 0.7503 0.0013; 0.0060 0.6597 0.2506; 0.1704 0.9158 0.2551; 0.0034 0.5008 0.4996; 0.1654 0.7487 0.4984; 0.0036 0.6647 0.7490; 0.1612 0.9132 0.7459; 0.3254 0.1675 0.2591; 0.4939 0.4194 0.2617; 0.3279 0.9993 0.5068; 0.4854 0.2564 0.5008; 0.3225 0.1713 0.7485; 0.4984 0.4265 0.7438; 0.5065 0.7494 0.9995; 0.3329 0.6682 0.2536; 0.3271 0.5031 0.5017; 0.4997 0.7441 0.5038; 0.3298 0.6726 0.7443; 0.4987 0.9080 0.7496; 0.6731 0.9964 0.0015; 0.8475 0.2548 0.9996; 0.8414 0.4195 0.2536; 0.8454 0.2561 0.4998; 0.8375 0.4244 0.7508; 0.8359 0.7411 0.9926; 0.8360 0.7410 0.5064; 0.6673 0.6639 0.7502; 0.8411 0.9094 0.7580", "Mg": "0.1634 0.2524 0.4967; 0.4916 0.2570 0.0003; 0.4889 0.9061 0.2513; 0.6719 0.4979 0.0007; 0.6624 0.6562 0.2490; 0.6689 0.5000 0.4927", "Zr": "0.3296 0.9980 0.9930; 0.3310 0.5076 0.9935; 0.6665 0.1832 0.2405; 0.6660 0.9941 0.4945; 0.6676 0.1737 0.7531; 0.8452 0.9051 0.2389", "N": "0.0165 0.0060 0.1852; 0.1668 0.2535 0.1957; 0.9870 0.1553 0.4371; 0.1660 0.4293 0.4411; 0.9982 0.0009 0.6945; 0.1629 0.2518 0.6994; 0.0015 0.1636 0.9414; 0.1550 0.4116 0.9381; 0.0050 0.4997 0.1890; 0.1654 0.7516 0.1933; 0.0009 0.6664 0.4409; 0.1659 0.9160 0.4454; 0.0016 0.5032 0.6897; 0.1639 0.7516 0.6873; 0.0038 0.6619 0.9383; 0.1488 0.9095 0.9344; 0.3210 0.0068 0.1951; 0.4795 0.2563 0.2027; 0.3401 0.1567 0.4454; 0.4818 0.4149 0.4480; 0.3316 0.9987 0.7030; 0.4859 0.2561 0.6923; 0.3181 0.1712 0.9360; 0.4955 0.4218 0.9281; 0.3294 0.5018 0.2007; 0.4869 0.7394 0.1805; 0.3319 0.6688 0.4443; 0.4858 0.9107 0.4578; 0.3267 0.5057 0.6968; 0.4986 0.7472 0.6935; 0.3297 0.6889 0.9323; 0.5160 0.9155 0.9383; 0.6665 0.0004 0.1958; 0.8557 0.2565 0.1866; 0.6650 0.1801 0.4556; 0.8521 0.4116 0.4393; 0.6707 0.9897 0.7018; 0.8464 0.2559 0.6902; 0.6795 0.1636 0.9602; 0.8471 0.4102 0.9360; 0.6664 0.4745 0.2075; 0.8480 0.7341 0.1786; 0.6681 0.6829 0.4515; 0.8502 0.9065 0.4462; 0.6695 0.4990 0.7015; 0.8386 0.7489 0.6972; 0.6687 0.6768 0.9370; 0.8377 0.9147 0.9515"}}, "run_times": ["one phase's search with PET-MAD, and its r²SCAN+rVV10 relaxations in our DFT code, 2 runs (96 atoms): 177 to 264 s each on 8 vCPUs (Intel Xeon).", "r²SCAN+rVV10 relaxations and responses to fields and strains, for 1 phase, in our DFT code (96 atoms): 1,013 s on 16 vCPUs (Intel Xeon).", "the phases relaxed again in r²SCAN, in our DFT code, with steps from PET-MAD (96 atoms): 82 s on 8 vCPUs (Intel Xeon).", "r²SCAN relaxations and responses to fields and strains, for 1 phase, in our DFT code (96 atoms): 298 s on 16 vCPUs (AMD EPYC).", "the phases relaxed again in PBEsol, in our DFT code, with steps from PET-MAD (96 atoms): 33 s on 8 vCPUs (AMD EPYC).", "PBEsol relaxations and responses to fields and strains, for 1 phase, in our DFT code (96 atoms): 1,234 s on 16 vCPUs (Intel Xeon).", "the phases relaxed again in LDA, in our DFT code, with steps from PET-MAD (96 atoms): 29 s on 8 vCPUs (AMD EPYC).", "LDA relaxations and responses to fields and strains, for 1 phase, in our DFT code (96 atoms): 736 s on 16 vCPUs (Intel Xeon).", "HSE06 relaxations and responses to fields and strains, for 1 phase, in our DFT code (96 atoms): 10,634 s on 16 vCPUs (Intel Xeon)."]}